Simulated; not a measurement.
{"formula": "Ga2Te2Se", "space_group": "Cc", "property": "surface energy and band edges", "of": {"face": "(2 0 -1)", "terminations": ["Ga, with Se at 0.28 Å beneath it as cut", "Te, with Ga at 0.48 Å beneath it as cut"]}, "method": {"name": "r²SCAN+rVV10 on a slab, with HSE06 for the band edges that are marked so", "program": "dft", "known_error": "We haven't tested such a face's values against measurement."}, "notes": ["The surface stress is rough: in our test on one face of a metal, it went from 0.8 to 1.9 N/m with the mesh and the thickness.", "The cut breaks 6.0 Ga–Te (2.64 to 2.65 Å) bonds per nm², for the two new faces together.", "The slab's two sides differ, so its energy and stress are their means, and any pair of numbers is in the order of the terminations.", "The slab is bare and stoichiometric. A learned potential (PET-OMat) chose its cut and starting positions, from which r²SCAN+rVV10 relaxed it, with its middle held. A reconstruction may have been missed.", "The remaining notes are on the crystal's structure and ground state.", "The gap in r²SCAN+rVV10 is typically 20 to 30% too narrow, by our tests.", "With spin–orbit coupling a gap in r²SCAN+rVV10 is usually too narrow, so it needn't be nearer the real one than the gap without."], "caution": "Some of these results are doubtful; see the notes after them.", "structure": {"cell": {"a": 12.297, "b": 7.06, "c": 7.907, "beta": 120.76}, "sites": [["Ga", "4a", 0, 0.057, 0], ["Ga", "4a", 0.1551, 0.3948, 0.4973], ["Te", "4a", 0.0133, 0.4159, 0.1093], ["Te", "4a", 0.3562, 0.3877, 0.1137], ["Se", "4a", 0.1992, 0.0888, 0.6331]], "relaxed_in": "r²SCAN+rVV10", "starting_structure": "a calculated one from the Open Quantum Materials Database", "slab": {"atoms": 40, "thickness_A": 23.5, "surface_cell": {"a": 7.06, "b": 7.94, "gamma": 63.6}}}, "values": {"mean_surface_energy_J_per_m2": 0.51, "ionisation_energy_eV": null, "electron_affinity_eV": null, "mean_tensile_surface_stress_averaged_over_directions_N_per_m": 0.2, "outer_atoms_move_out_from_slab_middle_A": [{"Ga": -1.27}, {"Te": -0.12}]}, "ground_state": {"method": "r²SCAN+rVV10", "program": "dft", "energy_above_hull_meV_per_atom": 15, "magnetic_order": "none"}, "notes_on_the_results": {"notes": ["Once relaxed, the slab seems to have an electric field inside, which tilts its levels from one face to the other. So its levels are unreliable, and aren't given as values.", "Relaxing forms new Ga–Se bonds of 2.42 Å.", "It moves Ga atoms by up to 3.7 Å, so the values are of a face that has rearranged, and may no longer end as it was cut.", "The slab has no gap, because its faces have states of their own or charge passes between them. Moments or a larger reconstruction could open a gap and lower the energy.", "The values leave out spin–orbit coupling, which takes the crystal's gap from 1.47 to 1.29 eV, and can move both band edges."]}, "run_times": {"this_property": ["The learned potential PET-OMat, first guess at the structure, which DFT may not use (10 atoms): 9 s on 4 vCPUs (AMD EPYC).", "The learned potential PET-OMat, screening and relaxations of candidate slabs, 3 runs (at most 128 atoms): from 58 s (1 face) to 5.4 min (14 faces) on 16 vCPUs, summing to 7.5 min.", "r²SCAN+rVV10 single point, 31 runs: from 12 s (20 atoms, 30 k-points) to 7.1 min (100 atoms, 20 k-points, cell with vacuum) on 16 vCPUs, summing to 48 min.", "r²SCAN+rVV10 single point, 4 runs (10 atoms): from 10 s (48 k-points) to 48 s (120 k-points) on 4 vCPUs (AMD EPYC), summing to 79 s.", "r²SCAN+rVV10 relaxation in a fixed cell, 10 runs (cell with vacuum): from 29 s (30 atoms, 6 k-points, 6 steps) to 3.1 min (40 atoms, 30 k-points, 6 steps) on 16 vCPUs, summing to 18 min.", "r²SCAN+rVV10 single point with band energies, 3 runs (cell with vacuum): from 87 s (50 atoms, 12 k-points, bands at 17 k-points) to 4.0 min (80 atoms, 6 k-points, bands at 17 k-points) on 16 vCPUs, summing to 9.3 min.", "r²SCAN+rVV10 single point with band energies, 2 runs (10 atoms, bands at 1 k-point): 6 s (3×3×3 k-mesh) and 9 s (60 k-points) on 4 vCPUs (AMD EPYC).", "HSE06 single point with band energies (10 atoms, 60 k-points, bands at 3 k-points): 33 s on 16 vCPUs (AMD EPYC).", "HSE06 single point, 4 runs (cell with vacuum): from 2.0 min (30 atoms, 6 k-points) to 2.8 min (30 atoms, 9 k-points) on 16 vCPUs (AMD EPYC), summing to 9.1 min.", "Together these used 25 vCPU-hours.", "These runs were for 6 cuts of its faces together."]}}